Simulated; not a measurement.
{"material": "amorphous SiO₂/largely crystalline HfO₂ with an oxide layer of 50% Ce and 50% Sn", "family": "dipole layers between amorphous silica and largely crystalline hafnia", "design": {"dopant": "Sn", "codopant": "Ce", "share": 50}, "added_cations_1e14_per_cm2": {"Ce": 3.63, "Sn": 3.63}, "method": "Learned potentials made this structure. NEP89 quenched the two films, and PET-MAD relaxed them, and then, with every mass set to 25 u, melted the middle of the stack at 5000 K, held it at 3200 K for 4.5 ps, cooled it to 1400 K in 9 ps and then to 100 K, and relaxed it. r²SCAN at 500 eV (PAW, Γ point, dipole correction) then relaxed it for up to 12 steps, towards 0.12 eV/Å. Atoms tagged 0 stayed where the potentials put them, and those tagged 2 moved as one body. The undoped stacks' and crystalline oxides' values were calculated beforehand in the DFT code, with the same PAW files. A threshold shift is the vacuum step of a blank, which is the same stack with a layer of HfO₂, less this stack's.", "check_against_measurements": "This method missed its check: for six elements, differences between mean shifts were 0.32 V off, where 0.25 was allowed and predicting no change gives 0.44. That supports a large change's direction, and not its size. The other quantities are unchecked. No measured shift was compared for Ce. No measured shift was compared for Sn.", "limits": "There is no silicon channel, gate metal or fixed charge, and the layer was put at the interface by hand. The potentials have no explicit long-range electrostatics. PET-MAD's energies favour large dipoles more than r²SCAN's do, so it probably exaggerates differences between layers. The slab's free faces can set its gap. The melt's height is fixed by an assumed volume for each oxide, which the added thickness mostly repeats.", "note": "This is one small glass. Its step scatters from glass to glass by 0.6 to 1.2 V, depending on the layer, so only the mean of many is a prediction. A state's shares are as the DFT code divides it among the atoms, and another division would give other shares.", "zero_of_the_shifts": "The blank only adds HfO₂ to HfO₂, which should shift nothing, yet its vacuum step lies 0.26 ± 0.05 V from that of the stack with no layer, for an unknown cause. So the zero of these shifts is unsure by about that much, and those from the blank were mostly more negative than the measured ones.", "threshold_shift_of_all_cells_V": {"mean": -0.331, "standard_error": 0.055, "cells": 119, "mean_from_the_stack_with_no_layer": -0.073}, "r2SCAN": {"vacuum_step_hafnia_less_silica_eV": -1.103, "slab_gap_eV": 0.739, "highest_filled_state_shares": {"O": 0.96, "Si": 0.0, "Hf": 0.04, "Ce": 0.0, "Sn": 0.0}, "lowest_empty_state_shares": {"O": 0.04, "Si": 0.0, "Hf": 0.0, "Ce": 0.96, "Sn": 0.0}, "threshold_shift_V": -0.793, "largest_force_left_eV_per_angstrom": 0.091, "dopants": {"Ce": {"effective_coordination_number": 4.86, "oxygen_bond_angstrom": 2.238, "share_of_its_oxygens_on_Si": 0.38, "share_of_its_oxygens_on_Hf": 0.81}, "Sn": {"effective_coordination_number": 5.32, "oxygen_bond_angstrom": 2.04, "share_of_its_oxygens_on_Si": 0.48, "share_of_its_oxygens_on_Hf": 0.67}}, "Si_O_Si_bridges": 38, "oxygens_on_one_Si": 21, "O_O_bonds": 0}, "structure_from_the_learned_potentials": {"cell_angstrom": [10.5, 10.5, 30.0], "elements": "O O O O Si Si O Si Si Si Si O O Si O O O O Si O O O Si O O O Si Si O Si Si Si Si O O O O Si O O O Si O Si O O O O Si O O O O O O Si Si O Si O O O O O Si O O O O Si O O Hf O O O O O O O O O O O O O O Hf O Hf O Hf O O Hf O O O O O Hf Hf O Hf O O O O O Hf O Hf Hf Hf O Hf O Hf O Hf O O O O O O Hf Hf Hf O Hf O O O Hf Hf Hf O O O O Hf Hf O Ce O O O Sn Ce O O O O O O Sn Sn O Sn O Ce O O Ce O O O", "tags": "111001101011111101001001001001000101011101111011100000110100111010100101112111121122211222112212121121212222222112221212121211122212112121121112111111111111111111111111", "positions_angstrom": [[5.284, 2.064, 14.743], [9.593, 7.658, 11.827], [1.44, 5.164, 11.468], [1.158, 9.436, 7.572], [10.282, 9.322, 8.378], [6.874, 2.141, 15.142], [5.783, 8.214, 12.697], [3.871, 9.848, 6.886], [0.92, 4.03, 12.57], [7.702, 5.45, 6.837], [3.95, 0.163, 9.799], [3.803, 6.809, 10.991], [0.866, 7.048, 9.915], [8.465, 0.372, 13.078], [3.351, 7.815, 14.12], [9.867, 4.365, 12.927], [6.388, 6.367, 6.638], [2.011, 0.599, 13.492], [8.786, 3.986, 9.23], [4.925, 8.612, 6.716], [10.274, 4.574, 9.505], [4.45, 1.598, 9.207], [5.206, 7.167, 7.399], [8.468, 8.813, 15.39], [5.641, 7.363, 8.964], [8.546, 9.056, 5.798], [3.881, 4.591, 16.872], [4.771, 2.083, 7.694], [7.656, 3.997, 6.103], [1.037, 5.459, 9.892], [1.164, 9.407, 5.96], [3.706, 4.853, 8.294], [9.131, 0.048, 6.201], [4.829, 4.915, 9.457], [3.899, 6.18, 7.358], [8.069, 3.698, 10.609], [9.299, 10.493, 7.83], [5.118, 1.843, 13.12], [5.074, 0.219, 12.978], [7.552, 3.55, 14.574], [9.624, 7.906, 7.917], [0.381, 8.171, 10.998], [3.695, 4.63, 18.461], [5.879, 9.681, 12.037], [7.467, 10.057, 12.086], [0.422, 7.996, 5.552], [2.752, 0.532, 10.87], [6.338, 6.148, 11.248], [5.14, 6.353, 10.167], [3.931, 3.467, 7.462], [6.352, 2.299, 7.562], [4.395, 0.877, 6.651], [0.125, 0.099, 5.494], [2.744, 9.601, 5.701], [3.32, 6.027, 16.262], [2.409, 1.468, 12.168], [9.46, 7.758, 6.282], [5.154, 9.86, 10.578], [7.792, 2.586, 6.908], [8.871, 6.288, 6.062], [7.145, 2.058, 16.713], [6.326, 2.545, 12.354], [7.63, 0.885, 14.412], [8.246, 1.367, 5.919], [5.964, 6.594, 12.768], [8.867, 2.793, 8.12], [1.232, 2.57, 11.939], [2.251, 5.004, 8.993], [7.91, 5.144, 8.443], [9.739, 10.043, 15.471], [3.472, 9.816, 8.474], [0.014, 9.409, 9.992], [2.857, 6.413, 12.749], [2.55, 8.285, 18.055], [1.49, 9.5, 24.503], [0.698, 7.343, 19.688], [10.477, 1.77, 19.17], [4.602, 7.716, 19.291], [3.115, 5.873, 20.863], [6.732, 6.002, 24.506], [2.716, 9.499, 20.775], [9.388, 10.037, 17.167], [1.804, 7.749, 22.686], [9.547, 9.505, 24.453], [9.544, 6.009, 24.46], [5.885, 5.465, 20.386], [7.19, 6.203, 13.763], [5.585, 0.752, 24.074], [4.334, 4.259, 22.493], [8.176, 6.005, 22.984], [1.793, 0.24, 18.018], [2.666, 7.636, 20.021], [4.334, 0.752, 22.488], [7.06, 4.254, 22.69], [1.457, 5.288, 15.642], [7.059, 0.753, 22.69], [5.951, 3.087, 19.466], [4.29, 6.012, 24.451], [8.2, 6.189, 20.821], [8.277, 2.589, 20.899], [5.588, 4.253, 24.078], [6.04, 7.405, 20.553], [7.058, 7.754, 22.692], [4.278, 4.166, 20.264], [1.807, 0.752, 22.686], [9.586, 0.753, 22.5], [9.546, 2.503, 24.455], [6.733, 9.504, 24.506], [1.805, 4.256, 22.68], [2.922, 9.501, 22.97], [4.291, 9.504, 24.443], [0.579, 8.74, 17.89], [3.152, 0.716, 19.687], [0.342, 0.751, 24.081], [9.586, 4.256, 22.501], [5.584, 7.753, 24.078], [0.059, 4.036, 16.516], [0.342, 4.252, 24.081], [8.928, 6.019, 15.666], [0.34, 7.75, 24.084], [10.292, 9.622, 19.586], [1.488, 5.998, 24.504], [8.253, 9.511, 20.99], [1.489, 2.505, 24.497], [9.12, 1.636, 12.382], [3.144, 2.478, 20.69], [9.24, 0.772, 20.376], [2.925, 6.003, 22.972], [8.174, 9.504, 22.982], [4.292, 2.504, 24.442], [7.664, 4.276, 19.93], [6.733, 2.503, 24.502], [6.008, 9.852, 17.248], [5.015, 0.225, 19.764], [8.177, 2.503, 22.98], [9.282, 7.91, 20.26], [2.924, 2.505, 22.968], [3.984, 1.605, 17.864], [7.941, 0.959, 18.882], [9.587, 7.75, 22.5], [7.268, 8.116, 19.24], [6.006, 1.233, 18.394], [6.946, 5.392, 15.816], [4.334, 7.752, 22.49], [4.302, 8.23, 16.766], [9.509, 4.287, 19.106], [3.284, 9.923, 15.66], [4.67, 5.782, 13.3], [7.642, 8.68, 17.268], [2.518, 1.303, 16.32], [1.599, 8.366, 12.118], [7.607, 5.02, 17.712], [0.651, 9.113, 15.597], [0.788, 6.598, 17.037], [2.735, 3.611, 16.216], [5.351, 4.341, 16.322], [2.016, 9.209, 14.046], [8.158, 3.332, 12.517], [9.669, 9.951, 13.72], [9.621, 5.577, 17.592], [10.349, 1.127, 15.635], [9.328, 7.21, 13.896], [0.918, 6.683, 14.152], [9.25, 7.578, 18.074], [9.502, 2.137, 17.452], [6.295, 7.237, 16.437], [3.703, 2.369, 12.565], [1.98, 4.491, 13.716]]}, "structure_after_r2SCAN": {"cell_angstrom": [10.5, 10.5, 30.0], "elements": "O O O O Si Si O Si Si Si Si O O Si O O O O Si O O O Si O O O Si Si O Si Si Si Si O O O O Si O O O Si O Si O O O O Si O O O O O O Si Si O Si O O O O O Si O O O O Si O O Hf O O O O O O O O O O O O O O Hf O Hf O Hf O O Hf O O O O O Hf Hf O Hf O O O O O Hf O Hf Hf Hf O Hf O Hf O Hf O O O O O O Hf Hf Hf O Hf O O O Hf Hf Hf O O O O Hf Hf O Ce O O O Sn Ce O O O O O O Sn Sn O Sn O Ce O O Ce O O O", "tags": "111001101011111101001001001001000101011101111011100000110100111010100101112111121122211222112212121121212222222112221212121211122212112121121112111111111111111111111111", "positions_angstrom": [[5.294, 1.986, 14.661], [9.58, 7.581, 11.747], [1.449, 5.157, 11.446], [1.158, 9.436, 7.572], [10.282, 9.322, 8.378], [6.876, 2.059, 15.05], [5.808, 8.171, 12.659], [3.871, 9.848, 6.886], [0.95, 3.969, 12.494], [7.702, 5.45, 6.837], [3.975, 0.148, 9.777], [3.823, 6.78, 10.985], [0.889, 7.051, 9.882], [8.487, 0.309, 13.002], [3.391, 7.802, 14.032], [9.907, 4.289, 12.883], [6.388, 6.367, 6.638], [2.025, 0.59, 13.424], [8.786, 3.986, 9.23], [4.925, 8.612, 6.716], [10.27, 4.57, 9.516], [4.45, 1.598, 9.207], [5.206, 7.167, 7.399], [8.496, 8.698, 15.263], [5.641, 7.363, 8.964], [8.546, 9.056, 5.798], [3.963, 4.512, 16.73], [4.771, 2.083, 7.694], [7.656, 3.997, 6.103], [1.034, 5.462, 9.876], [1.164, 9.407, 5.96], [3.706, 4.853, 8.294], [9.131, 0.048, 6.201], [4.838, 4.901, 9.445], [3.899, 6.18, 7.358], [8.05, 3.683, 10.59], [9.299, 10.493, 7.83], [5.125, 1.786, 13.037], [5.077, 0.158, 12.924], [7.598, 3.457, 14.507], [9.624, 7.906, 7.917], [0.372, 8.153, 10.961], [3.82, 4.566, 18.315], [5.898, 9.633, 11.982], [7.483, 10.005, 12.017], [0.422, 7.996, 5.552], [2.762, 0.466, 10.834], [6.366, 6.12, 11.206], [5.156, 6.336, 10.147], [3.931, 3.467, 7.462], [6.352, 2.299, 7.562], [4.395, 0.877, 6.651], [0.125, 0.099, 5.494], [2.744, 9.601, 5.701], [3.381, 5.926, 16.1], [2.418, 1.441, 12.087], [9.46, 7.758, 6.282], [5.183, 9.828, 10.527], [7.792, 2.586, 6.908], [8.871, 6.288, 6.062], [7.132, 1.977, 16.621], [6.353, 2.475, 12.303], [7.674, 0.805, 14.361], [8.246, 1.367, 5.919], [6.013, 6.553, 12.727], [8.867, 2.793, 8.12], [1.244, 2.532, 11.809], [2.251, 5.004, 8.993], [7.91, 5.144, 8.443], [9.78, 9.929, 15.355], [3.472, 9.816, 8.474], [0.008, 9.413, 9.992], [2.916, 6.336, 12.729], [2.6, 8.123, 17.862], [1.619, 9.371, 24.324], [0.762, 7.196, 19.52], [10.55, 1.624, 18.925], [4.655, 7.602, 19.103], [3.222, 5.756, 20.69], [6.861, 5.873, 24.327], [2.803, 9.343, 20.61], [9.415, 9.918, 17.036], [1.933, 7.621, 22.507], [9.676, 9.376, 24.274], [9.673, 5.88, 24.281], [5.98, 5.369, 20.235], [7.264, 6.147, 13.685], [5.714, 0.623, 23.895], [4.464, 4.13, 22.314], [8.306, 5.876, 22.805], [1.913, 0.067, 17.936], [2.72, 7.49, 19.848], [4.463, 0.623, 22.309], [7.189, 4.125, 22.511], [1.509, 5.142, 15.546], [7.188, 0.624, 22.511], [6.044, 2.956, 19.359], [4.419, 5.883, 24.272], [8.33, 6.045, 20.65], [8.401, 2.448, 20.719], [5.717, 4.125, 23.898], [6.06, 7.305, 20.402], [7.187, 7.625, 22.513], [4.376, 4.051, 20.114], [1.936, 0.623, 22.507], [9.716, 0.624, 22.321], [9.675, 2.374, 24.276], [6.862, 9.375, 24.327], [1.934, 4.127, 22.501], [3.051, 9.372, 22.791], [4.42, 9.376, 24.264], [0.63, 8.599, 17.737], [3.243, 0.579, 19.588], [0.471, 0.623, 23.902], [9.715, 4.127, 22.322], [5.713, 7.624, 23.899], [0.115, 3.876, 16.383], [0.472, 4.124, 23.902], [9.015, 5.881, 15.541], [0.469, 7.622, 23.905], [10.394, 9.482, 19.43], [1.618, 5.869, 24.325], [8.358, 9.398, 20.812], [1.618, 2.376, 24.318], [9.137, 1.578, 12.31], [3.244, 2.364, 20.532], [9.339, 0.637, 20.197], [3.054, 5.874, 22.794], [8.304, 9.375, 22.803], [4.421, 2.375, 24.263], [7.762, 4.158, 19.828], [6.862, 2.374, 24.322], [6.037, 9.745, 17.081], [5.093, 0.048, 19.612], [8.306, 2.374, 22.801], [9.358, 7.776, 20.118], [3.053, 2.376, 22.789], [4.027, 1.518, 17.771], [7.996, 0.815, 18.735], [9.716, 7.621, 22.321], [7.309, 8.01, 19.099], [6.061, 1.134, 18.296], [7.014, 5.299, 15.704], [4.463, 7.623, 22.311], [4.352, 8.154, 16.613], [9.588, 4.134, 18.955], [3.311, 9.871, 15.56], [4.731, 5.736, 13.288], [7.681, 8.578, 17.152], [2.51, 1.238, 16.276], [1.56, 8.352, 12.104], [7.678, 4.89, 17.582], [0.673, 8.962, 15.448], [0.843, 6.46, 16.92], [2.803, 3.504, 16.142], [5.414, 4.248, 16.148], [2.065, 9.201, 13.949], [8.183, 3.273, 12.468], [9.697, 9.888, 13.62], [9.685, 5.448, 17.473], [10.457, 0.987, 15.555], [9.436, 7.111, 13.811], [1.022, 6.519, 14.055], [9.297, 7.453, 17.926], [9.488, 2.061, 17.286], [6.347, 7.132, 16.334], [3.723, 2.328, 12.474], [2.046, 4.328, 13.642]]}, "run_times": ["melt and quench of 2 cells with the learned potential PET-MAD, 64 runs (168 atoms): 2,200 to 5,643 s each on 4 vCPUs (AMD EPYC, Intel Xeon).", "r²SCAN relaxation, 127 runs (168 atoms): 482 to 7,716 s each on 16 vCPUs (AMD EPYC, Intel Xeon).", "HSE06 single point, 4 runs (168 atoms): 494 to 1,278 s each on 16 vCPUs (AMD EPYC, Intel Xeon)."]}